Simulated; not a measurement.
{"formula": "Zr2AlN", "space_group": "P6_3/mmc", "property": "relaxed structure and formation energy", "method": {"name": "r²SCAN", "program": "dft", "known_error": "On compounds other than oxides and halides in our tests, it missed measured formation enthalpies by 0.06 eV per atom and volumes by 1.6% on average. Its competing phases and elements may have used one too. Put on one zero, their energies agreed within 0.13 meV per atom in nine of ten, but about one magnetic run in fifty ended in another state."}, "notes": ["A learned potential took the relaxation's first steps, and DFT finished it. No distortion of lower symmetry was looked for, except any that an order of spins or orbitals brings, so the crystal may be unstable against one.", "The hull is built from a list of measured and predicted phases of these elements, in the same method. Most of those were relaxed by a learned potential and then loosely by DFT, which in a few left the potential's cell as it was.", "In our tests the cohesive energies of 22 transition metals missed by 0.4 eV per atom on average, and a compound carries its elements' errors in proportion.", "The states at the Fermi level are averaged over about 0.1 eV.", "The formation energy is relative to ω-Zr (lower in r²SCAN than its usual form), fcc Al and N₂ molecules.", "Our list of phases has no other structure of this formula, so none was compared.", "The relaxed crystal is itself among the listed phases, one from the Materials Project."], "values": {"formation_energy_eV_per_atom": -1.202, "energy_above_hull_meV_per_atom": 57, "cohesive_energy_eV_per_atom": 6.14, "band_gap_eV": 0.0, "states_at_fermi_level_per_eV_per_atom": 0.37, "unenhanced_sommerfeld_coefficient_mJ_per_K2_per_mol_of_atoms": 0.88, "density_g_per_cm3": 5.65, "volume_Å3_per_atom": 16.41, "magnetic_order": "none", "dimensions_of_bonding": 3, "is_polar": false, "nearest_neighbours_Å": {"Zr–N": 2.27, "Zr–Al": 2.98}, "neighbours": {"Zr": "3 N at 2.27 Å, 3 Al at 2.98 Å and 9 Zr (3 at 3.17 and 6 at 3.24 Å)", "Al": "6 Zr at 2.98 Å and 6 Al at 3.24 Å [anticuboctahedron]", "N": "6 Zr at 2.27 Å [NZr₆ octahedron]"}, "lowest_mixture_of_other_formulas": [{"formula": "Zr3AlN", "space_group": "Cmcm", "share_of_atoms": 0.417, "formation_energy_eV_per_atom": -1.095, "structure_is_from": "the Materials Project"}, {"formula": "ZrN", "space_group": "P6_3/mmc", "share_of_atoms": 0.333, "formation_energy_eV_per_atom": -1.953, "structure_is_from": "our own calculations"}, {"formula": "ZrAl2", "space_group": "P6_3/mmc", "share_of_atoms": 0.25, "formation_energy_eV_per_atom": -0.607, "structure_is_from": "the Materials Project"}], "energy_above_that_mixture_meV_per_atom": 57}, "structure": {"cell": {"a": 3.244, "c": 14.398}, "sites": [["Zr", "4f", "1/3", "2/3", 0.5888], ["Al", "2c", "1/3", "2/3", 0.25], ["N", "2a", 0, 0, 0]], "relaxed_in": "r²SCAN", "before_relaxation": {"source": "a calculated one from the Materials Project", "space_group": "P6_3/mmc", "cell": {"a": 3.262, "c": 14.428}, "sites": [["Zr", "4f", "1/3", "2/3", 0.5891], ["Al", "2c", "1/3", "2/3", 0.25], ["N", "2a", 0, 0, 0]]}}, "notes_on_the_results": {"notes": ["The ZrN in the mixture lies 16 meV per atom below a measured form, which is in space group Fm-3m (COD 1538058).", "No lower state came from starting with parallel spins."]}, "run_times": {"relaxation_and_ground_state": ["The learned potential PET-MAD, first guess at the structure, which DFT may not use (8 atoms): 17 s on 4 vCPUs (Intel Xeon).", "r²SCAN single point, 5 runs (8 atoms): from 5 s (98 k-points, spin-polarised) to 10 s (363 k-points, light settings) on 4 vCPUs, summing to 37 s.", "r²SCAN relaxation (8 atoms, 432 k-points, 5 steps): 15 s on 4 vCPUs (AMD EPYC).", "r²SCAN single point with band energies (8 atoms, 432 k-points, bands at 150 k-points): 9 s on 4 vCPUs (AMD EPYC 9R45).", "Together these used 5.2 vCPU-minutes."]}}